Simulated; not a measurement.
{"formula": "MnPt0.5Ir0.5", "space_group": "P4/mmm", "property": "random alloy", "of": {"alloy": "MnPt1-xIrx", "x": 0.5}, "method": {"name": "r²SCAN on a special quasirandom cell of 64 atoms, at 0 K and without the entropy of mixing", "program": "The DFT code, and icet 4.0 for the arrangement", "known_error": "We have no test on such alloys, and in our tests on eight alloys of two metals, the mixing energy missed the measured or fitted one by 17 meV per atom on average, and by 48 in Cu–Au."}, "notes": ["The cell's spins were started in the antiferromagnetic order that was found for MnPt. No other start was tried, so a lower state may exist, and a real alloy's spins may be disordered. The mixing energy is taken from each end member's own lowest state, which for MnIr is antiferromagnetic.", "In our tests on metals, r²SCAN made strong magnets' moments 14% too large on average, and gave moments to many that have no magnetic order, which can also shift a mixing energy.", "The distances are means over each shared site's 12 nearest atoms.", "The formation energy is relative to antiferromagnetic δ-Mn (lower in r²SCAN than its usual form), fcc Ir and fcc Pt."], "values": {"mixing_energy_meV_per_atom": 33.4, "interaction_parameter_eV_per_shared_site": 0.267, "formation_energy_eV_per_atom": -0.582, "net_spin_moment_μB_per_atom": 0.0, "mean_sizes_of_spin_moments_in_atomic_spheres_μB": {"Mn": 3.77}, "density_g_per_cm3": 14.59, "volume_Å3_per_atom": 14.15, "volume_above_vegards_law_percent": 0.2, "mean_nearest_neighbour_distances_Å": {"Mn–Pt": 2.69, "Mn–Ir": 2.68, "Pt–Pt": 2.79, "Pt–Ir": 2.79, "Ir–Ir": 2.76}}, "structure": {"cell": {"a": 2.781, "c": 3.658}, "sites": [["Mn", "1a", 0, 0, 0], [{"Pt": 0.5, "Ir": 0.5}, "1d", 0.5, 0.5, 0.5]], "relaxed_in": "r²SCAN", "starting_structure": "one between the relaxed MnPt and MnIr, both begun in the structure of MnPt, which is a measured one from the Crystallography Open Database"}, "ground_state": {"method": "r²SCAN", "program": "dft", "energy_above_hull_meV_per_atom": 33}, "notes_on_the_results": {"notes": ["The mixing energy takes the end members on the cell's own k-points, and would be 33.3 meV per atom with them on their usual meshes. In our tests on small cells of metals, the k-points left errors of up to 4 meV per atom in the mixing energy.", "The structure is the supercell's average, in MnPt's symmetry, and the atoms lie up to 0.05 Å from its sites. A learned potential took the relaxation's first steps, and DFT finished it.", "Another structure of this formula, one built by analogy with a form of Mn₂RhPt, in space group Fm-3m, lies 79 meV per atom above the crystal."]}, "run_times": {"this_property": ["r²SCAN single point, 48 runs (spin-polarised): from 4 s (2 atoms, 360 k-points) to 63 s (4 atoms, 1,920 k-points) on 4 vCPUs, summing to 9.6 min.", "r²SCAN single point, 2 runs (8 atoms, spin-polarised, light settings): 15 s (648 k-points) and 44 s (800 k-points) on 16 vCPUs (AMD EPYC).", "r²SCAN single point (64 atoms, 120 k-points, spin-polarised): 82 min on 32 vCPUs (AMD EPYC).", "r²SCAN relaxation, 13 runs (spin-polarised): from 8 s (2 atoms, 1,152 k-points, 3 steps) to 2.0 min (4 atoms, 686 k-points, 12 steps) on 4 vCPUs, summing to 9.2 min.", "r²SCAN relaxation, 11 runs (spin-polarised): from 18 s (2 atoms, 6,656 k-points, 4 steps) to 3.1 h (64 atoms, 48 k-points, 6 steps) on 16 vCPUs, summing to 3.2 h.", "r²SCAN single point with band energies, 2 runs (4 atoms, spin-polarised): 9 s (3,528 k-points, bands at 328 k-points) and 13 s (3,744 k-points, bands at 354 k-points) on 16 vCPUs (AMD EPYC).", "r²SCAN single point with density of states (4 atoms, 2,304 k-points, spin-polarised): 19 s on 4 vCPUs (AMD EPYC).", "r²SCAN+SOC single point with density of states (4 atoms, 2,304 k-points): 57 s on 16 vCPUs (AMD EPYC).", "The learned potential PET-OMat, first guess at the structure, which DFT may not use (2 atoms): 11 s on 4 vCPUs (Intel Xeon).", "The learned potential PET-OMat, relaxations of the shaken end members, with the choice of their supercell (64 atoms): 17 s on 4 vCPUs (AMD EPYC).", "icet and the learned potential PET-OMat, search for a special quasirandom structure, and its relaxation to start DFT from (64 atoms): 31 s on 4 vCPUs (AMD EPYC).", "Together these used 96 vCPU-hours.", "Of these, the runs added for a random alloy's supercell (methods run: r²SCAN, a learned potential) used 96 vCPU-hours.", "A calculation may also rest on runs that weren't added for it.", "Its runs, timed or not, include those on its pure end members."]}}